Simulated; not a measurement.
{"material": "HfO2 with Nd on 6.25% of the cation sites and compensating vacancies on 1.56% of the O sites, as a (111) film at 0% biaxial strain", "series": ["HfO2 with 2 X on cation sites and 1 anion vacancy, in a cell of 32 formula units, as a (111) film at 0% strain: the element X changes", "Fluorite oxides with 2 Nd on cation sites and 1 anion vacancy, in a cell of 32 formula units, as a (111) film at 0% strain: the host changes", "HfO2 with 2 Nd on cation sites and 1 anion vacancy, in a cell of 32 formula units, as a (111) film: the strain changes"], "method": "Plane-wave PAW DFT in our DFT code, with static nuclei, in a neutral periodic cell of 32 formula units, Hf30Nd2O63. Structures were searched with the learned potential PET-MAD, which also proposed the steps, and relaxed on r²SCAN+rVV10's forces at the k-point (¼, ¼, ¼). Values in r²SCAN, PBEsol and LDA are each relaxed again in that functional, on its own lattice, and HSE06's are single points on the r²SCAN+rVV10 structures. Energies, gaps and charges are taken on four k-points that include Γ, after a search for lower electronic states, which also tries spin in the main method, and in the others if the gap is narrow. A gap is between the last filled and the first empty level there, a defect's included. The smooth cutoff is centred at 570 eV, or 510 eV in HSE06. The film is a bulk cell with no surfaces, whose plane is held at this strain from the same composition's stress-free polar phase (positive is tensile). It can stretch and shear out of that plane. The polar phase's long axis is a, its polar and spacer layers alternate along b, and its polar axis is c. Space groups are those of the pure oxides. Each phase was tested for a plateau by relaxing its atoms further, towards 0.001 eV/Å, and then its cell if they moved, and any fall of over 0.5 meV per formula unit was kept. The cations are in one fixed quasi-random arrangement. The 4f shell of Nd is held in the core. Coordinations are Hoppe's effective ones, with their weighted bond lengths. PET-MAD tried each compensating vacancy or guest anion on each site in turn, separately in each stress-free phase. The search for the tetragonal phase leans against forms in which Hf and Zr lose their eighth bond, and of two searches for a sevenfold phase, one that keeps it whole is preferred to one that half collapses. Each rival phase is clamped to the same plane, in the lowest of the orientations that fit it best. The polar phase has the film's named orientation, and is listed again in its own lowest one, which is the fair match for its rivals. Lattices are in the first one's axes. The orientations that are tried follow the pure phase's shape and symmetry, so with dopants or vacancies an untried one can lie lower. The other methods keep the main one's orientations, which needn't be their lowest, as the functionals differ in how far they favour a denser one. A phase that wasn't found may last in an orientation that fits less well. Two cells' levels are lined up by the mean electrostatic potential at their O atoms. There is no vibrational, surface or interface energy.", "known_errors": ["The checks against measurements give mean differences, for r²SCAN+rVV10 unless another method is named. Our marks were set beforehand. A value's is in brackets, and changes between compositions or stresses have to be within 50% of their size, with 80% going the right way.", "The polar phase's lattice constants, against measured ones of HfO2 with Ce, Y or Zr and of ZrO2: 0.6% off on 16 values (mark 1%). This met our marks.", "The HSE06 gap, against a film of Hf0.5Zr0.5O2: 6% too high on 1 value (mark 10%). This met our marks.", "The tetragonal phase's energy over the monoclinic's at 0 K, against the heats of that change in hot HfO2 and ZrO2: 28% too high on 2 values (mark 30%); the change is 98% off. This missed our marks.", "Whether the dopants with which one lab found a high remanent polarisation (Y, La, Sr, Ba, Nd, Sm and Er) favour polar over monoclinic HfO2, at 6.25%, more than those with a low one (Al, Ga, In, Mg, Co and Ni): 42 of 42 pairs go the right way. This met our marks. The order within either group wasn't tested.", "Which way HfO2's phases move with more Y, Sr, Ba, Mg or Ce, against experiment: 5 of 6 go the right way. This met our marks. The wrong one is Mg's.", "Other dopants weren't checked, nor the effects of vacancies or strain.", "VASP's r²SCAN+rVV10 differs by 6% on 23 energies (of 36 meV per formula unit on average).", "In undoped crystals, on 33 energies (of 47 meV per formula unit on average), the differences from the RPA are 6% for r²SCAN+rVV10, 33% for r²SCAN, 13% for PBEsol, 35% for LDA and 50% for HSE06.", "A doped cell's stress-free phases are searched twice, the second time harder. So a lower form may remain.", "Another quasi-random arrangement of the dopants changed 84 energies between phases by 24% on average, and 28 meV per formula unit at most."], "doubts": ["Some of these results are doubtful; see the notes after them."], "energy_over_the_polar_phase_meV_per_formula_unit": {"antipolar orthorhombic (Pbca)": {"r²SCAN+rVV10": -12.7, "r²SCAN": -9.1, "PBEsol": -10.3, "LDA": -12.1, "HSE06": -6.8, "methods_agree_on_the_sign": "yes"}, "tetragonal (P4₂/nmc)": {"r²SCAN+rVV10": 31.2, "r²SCAN": 32.0, "PBEsol": 26.7, "LDA": 20.5, "HSE06": 26.8, "methods_agree_on_the_sign": "yes"}, "best-oriented polar": {"r²SCAN+rVV10": 0.0, "r²SCAN": 0.0, "PBEsol": 0.0, "LDA": 0.0, "HSE06": 0.0, "methods_agree_on_the_sign": "too close to tell"}}, "lowest_of_these": {"r²SCAN+rVV10": "antipolar", "r²SCAN": "antipolar", "PBEsol": "antipolar", "LDA": "antipolar", "HSE06": "antipolar"}, "changes": {"from": "HfO2 with Nd on 6.25% of the cation sites and compensating vacancies on 1.56% of the O sites, stress-free", "the antipolar orthorhombic (Pbca) phase's energy over that of the polar phase in the film's named orientation, in meV per formula unit": {"r²SCAN+rVV10": 0.0, "r²SCAN": 1.5, "PBEsol": -0.2, "LDA": -2.5, "HSE06": 2.4, "methods_agree_on_the_sign": "no"}, "the tetragonal (P4₂/nmc) phase's energy over that of the polar phase in the film's named orientation, in meV per formula unit": {"r²SCAN+rVV10": -0.4, "r²SCAN": -1.4, "PBEsol": -0.6, "LDA": 0.1, "HSE06": -0.5, "methods_agree_on_the_sign": "too close to tell", "note": "In the other case the tetragonal cell has lost many of its eighth bonds."}, "the polar phase's gap, in eV": {"r²SCAN+rVV10": 0.0, "r²SCAN": 0.0, "PBEsol": -0.01, "LDA": -0.01, "HSE06": 0.0, "methods_agree_on_the_sign": "too close to tell"}, "the polar phase's last filled and first empty levels, in eV": {"HSE06": [0.0, 0.0]}}, "phases": {"polar orthorhombic (Pca2₁)": {"search": "PET-MAD relaxed 17 starts, of which 17 kept this phase, and r²SCAN+rVV10 refined 1.", "r²SCAN+rVV10": {"a_b_c_A": [5.254, 5.043, 5.088], "volume_per_cation_site_A3": 33.7, "by_element": {"Nd": {"coordination": 6.5, "bond_A": 2.345, "bader_charge_e": 2.2}, "Hf": {"coordination": 6.7, "bond_A": 2.13, "bader_charge_e": 2.73}, "O": {"coordination": 3.3, "bond_A": 2.134, "bader_charge_e": -1.37}}, "mean_anion_shifts_from_fluorite_A": {"tetragonal_along_a": 0.347, "polar_along_c": 0.275, "antipolar_along_c": 0.276}, "mean_stress_in_the_plane_GPa": 0.2, "rms_shift_from_the_pure_phase_A": 0.12}, "r²SCAN": {"a_b_c_A": [5.27, 5.057, 5.104]}, "PBEsol": {"a_b_c_A": [5.249, 5.043, 5.086]}, "LDA": {"a_b_c_A": [5.201, 5.002, 5.041]}, "gap_eV": {"r²SCAN+rVV10": 3.86, "r²SCAN": 3.92, "PBEsol": 3.41, "LDA": 3.37, "HSE06": 4.94}, "lowest_sites_found": [{"what": "anion vacancy", "bonded_sites": ["Hf", "Hf", "Nd"], "nearest_dopant_A": 2.0}]}, "monoclinic (P2₁/c)": {"search": "PET-MAD relaxed 2 starts, of which 0 kept this phase, and r²SCAN+rVV10 refined 1.", "not_found": "In r²SCAN+rVV10 it distorted past our own limits for counting it as that phase. It ended 0.32 Å rms from the pure monoclinic phase, with 5 atoms over 0.7 Å from its sites, and 42% of the way to the polar phase. That end lies at +43.6 meV per formula unit from the polar phase."}, "antipolar orthorhombic (Pbca)": {"search": "PET-MAD relaxed 21 starts, of which 21 kept this phase, and r²SCAN+rVV10 refined 2.", "r²SCAN+rVV10": {"a_b_c_A": [5.247, 5.02, 5.082], "angles_deg": [90.2, 90.1, 90.4], "volume_per_cation_site_A3": 33.46, "by_element": {"Nd": {"coordination": 6.5, "bond_A": 2.342, "bader_charge_e": 2.2}, "Hf": {"coordination": 6.7, "bond_A": 2.132, "bader_charge_e": 2.73}, "O": {"coordination": 3.4, "bond_A": 2.137, "bader_charge_e": -1.37}}, "mean_stress_in_the_plane_GPa": 0.1}, "r²SCAN": {"a_b_c_A": [5.259, 5.036, 5.098], "angles_deg": [90.2, 90.2, 90.4]}, "PBEsol": {"a_b_c_A": [5.243, 5.021, 5.081], "angles_deg": [90.2, 90.1, 90.3]}, "LDA": {"a_b_c_A": [5.2, 4.978, 5.035], "angles_deg": [90.3, 90.1, 90.3]}, "gap_eV": {"r²SCAN+rVV10": 4.03, "r²SCAN": 4.11, "PBEsol": 3.57, "LDA": 3.51, "HSE06": 5.11}, "last_filled_and_first_empty_levels'_shifts_from_the_polar_phase_eV": {"HSE06": [-0.08, 0.09]}, "lowest_sites_found": [{"what": "anion vacancy", "bonded_sites": ["Hf", "Hf", "Nd"], "nearest_dopant_A": 2.0}]}, "tetragonal (P4₂/nmc)": {"search": "PET-MAD relaxed 27 starts, of which 27 kept this phase, and r²SCAN+rVV10 refined 4.", "r²SCAN+rVV10": {"a_b_c_A": [5.158, 5.107, 5.101], "angles_deg": [89.0, 90.9, 90.4], "volume_per_cation_site_A3": 33.59, "by_element": {"Nd": {"coordination": 7.7, "bond_A": 2.408, "bader_charge_e": 2.22}, "Hf": {"coordination": 6.6, "bond_A": 2.132, "bader_charge_e": 2.73}, "O": {"coordination": 3.4, "bond_A": 2.142, "bader_charge_e": -1.37}}, "mean_stress_in_the_plane_GPa": 0.0, "rms_shift_from_the_pure_phase_A": 0.31, "share_of_Hf_and_Zr_with_eight_bonds_of_those_that_vacancies_allow": 0.34}, "r²SCAN": {"a_b_c_A": [5.173, 5.121, 5.115], "angles_deg": [89.1, 91.0, 90.4]}, "PBEsol": {"a_b_c_A": [5.151, 5.106, 5.096], "angles_deg": [89.1, 91.0, 90.4]}, "LDA": {"a_b_c_A": [5.105, 5.058, 5.057], "angles_deg": [89.1, 90.9, 90.5]}, "gap_eV": {"r²SCAN+rVV10": 4.73, "r²SCAN": 4.79, "PBEsol": 4.25, "LDA": 4.28, "HSE06": 5.87}, "last_filled_and_first_empty_levels'_shifts_from_the_polar_phase_eV": {"HSE06": [-0.03, 0.91]}, "lowest_sites_found": [{"what": "anion vacancy", "bonded_sites": ["Hf", "Hf", "Hf", "Hf"], "nearest_dopant_A": 4.2}]}, "non-polar orthorhombic (Pbcn)": {"search": "PET-MAD relaxed 3 starts, of which 0 kept this phase, and r²SCAN+rVV10 refined 1.", "not_found": "In r²SCAN+rVV10 it relaxed to a structure nearer to the monoclinic phase. It ended 0.29 Å rms from the pure monoclinic phase, with 3 atoms over 0.7 Å from its sites, and 44% of the way to the Pbcn phase. That end lies at +48.8 meV per formula unit from the polar phase."}, "best-oriented polar": {"search": "PET-MAD relaxed 20 starts, of which 20 kept this phase, and r²SCAN+rVV10 refined 2.", "r²SCAN+rVV10": {"a_b_c_A": [5.254, 5.043, 5.088], "volume_per_cation_site_A3": 33.7, "by_element": {"Nd": {"coordination": 6.5, "bond_A": 2.345, "bader_charge_e": 2.2}, "Hf": {"coordination": 6.7, "bond_A": 2.13, "bader_charge_e": 2.73}, "O": {"coordination": 3.3, "bond_A": 2.134, "bader_charge_e": -1.37}}, "mean_stress_in_the_plane_GPa": 0.2}, "r²SCAN": {"a_b_c_A": [5.27, 5.057, 5.104]}, "PBEsol": {"a_b_c_A": [5.249, 5.043, 5.086]}, "LDA": {"a_b_c_A": [5.201, 5.002, 5.041]}, "gap_eV": {"r²SCAN+rVV10": 3.86, "r²SCAN": 3.92, "PBEsol": 3.41, "LDA": 3.37, "HSE06": 4.94}, "last_filled_and_first_empty_levels'_shifts_from_the_polar_phase_eV": {"HSE06": [0.0, 0.0]}}}, "r²SCAN+rVV10_structure_of_the_polar_phase": {"cell_A": [[10.507, 0.004, 0.011], [-0.009, 10.085, 0.011], [-0.009, 0.004, 10.175]], "fractional_positions": {"Nd": "0.0084 0.0015 0.0048; 0.2430 0.4984 0.2507", "Hf": "0.0156 0.0092 0.4993; 0.9796 0.2468 0.2538; 0.9803 0.2429 0.7515; 0.0136 0.5110 0.0003; 0.0161 0.5101 0.5028; 0.9861 0.7403 0.2511; 0.9822 0.7374 0.7464; 0.2353 0.0150 0.2561; 0.2325 0.0048 0.7452; 0.2611 0.2319 0.9815; 0.2642 0.2391 0.5057; 0.2331 0.5096 0.7505; 0.2674 0.7427 0.9980; 0.2661 0.7444 0.5009; 0.5164 0.0085 0.0019; 0.5179 0.0067 0.5032; 0.5021 0.2360 0.2589; 0.4850 0.2416 0.7519; 0.5142 0.5113 0.9950; 0.5134 0.5130 0.4961; 0.4848 0.7476 0.2487; 0.4833 0.7417 0.7490; 0.7397 0.0084 0.2499; 0.7332 0.0082 0.7511; 0.7636 0.2459 0.0010; 0.7671 0.2425 0.5032; 0.7317 0.5141 0.2502; 0.7307 0.5088 0.7465; 0.7661 0.7373 0.9950; 0.7662 0.7432 0.4997", "O": "0.1460 0.1617 0.1325; 0.1163 0.1505 0.3770; 0.1306 0.1437 0.6236; 0.1235 0.1520 0.8658; 0.0531 0.4125 0.1805; 0.1758 0.4061 0.4516; 0.0626 0.4141 0.6911; 0.1895 0.4148 0.9489; 0.1266 0.6595 0.1197; 0.1164 0.6469 0.3783; 0.1341 0.6443 0.6245; 0.1163 0.6403 0.8713; 0.0720 0.9154 0.2096; 0.1897 0.9191 0.4404; 0.0648 0.9084 0.6797; 0.1928 0.9048 0.9184; 0.3861 0.1397 0.1254; 0.3726 0.1106 0.3758; 0.3853 0.1076 0.6246; 0.3686 0.0984 0.8725; 0.4154 0.3544 0.4060; 0.3139 0.3366 0.6852; 0.4281 0.3423 0.9287; 0.3905 0.6187 0.1186; 0.3739 0.6205 0.3798; 0.3809 0.6031 0.6257; 0.3666 0.6067 0.8726; 0.3226 0.8559 0.1717; 0.4331 0.8479 0.4267; 0.3199 0.8397 0.6770; 0.4397 0.8396 0.9278; 0.6366 0.1441 0.1280; 0.6218 0.1427 0.3808; 0.6346 0.1451 0.6286; 0.6115 0.1447 0.8790; 0.5448 0.4111 0.1752; 0.6726 0.4049 0.4233; 0.5632 0.4078 0.6730; 0.6778 0.4095 0.9254; 0.6338 0.6443 0.1241; 0.6168 0.6472 0.3737; 0.6303 0.6441 0.6218; 0.6174 0.6456 0.8716; 0.5695 0.9154 0.1816; 0.6843 0.9094 0.4282; 0.5667 0.9095 0.6790; 0.6839 0.9126 0.9320; 0.8763 0.1204 0.1354; 0.8668 0.1059 0.3800; 0.8836 0.1057 0.6258; 0.8556 0.1164 0.8704; 0.8054 0.3469 0.1809; 0.9275 0.3441 0.4315; 0.8151 0.3422 0.6782; 0.9343 0.3386 0.9339; 0.8800 0.6081 0.1232; 0.8646 0.6064 0.3726; 0.8799 0.6049 0.6228; 0.8638 0.5941 0.8719; 0.8256 0.8485 0.1689; 0.9333 0.8387 0.4328; 0.8140 0.8400 0.6778; 0.9266 0.8217 0.9175"}}, "notes_on_the_results": {"doubts": ["The cell that is listed as tetragonal is so only on average. It has distorted with the cell's own period, and only 34% of the Hf and Zr that could have eight bonds keep them. An undistorted tetragonal phase would lie higher."]}, "run_times": ["one phase's search with PET-MAD, and its r²SCAN+rVV10 relaxations in our DFT code, 5 runs (95 atoms): 662 to 1,686 s each on 4 vCPUs (AMD EPYC).", "one phase's search with PET-MAD, and its r²SCAN+rVV10 relaxations in our DFT code, 5 runs (95 atoms): 672 to 2,782 s each on 8 vCPUs (AMD EPYC, Intel Xeon).", "tighter r²SCAN+rVV10 relaxations of the phases in our DFT code, 5 runs (95 atoms): 67 to 137 s each on 8 vCPUs (AMD EPYC 9755, Intel Xeon).", "one phase's r²SCAN+rVV10 relaxations in our DFT code as a clamped film, with starts and steps from PET-MAD, 6 runs (95 atoms): 190 to 1,887 s each on 8 vCPUs (AMD EPYC 9755, Intel Xeon).", "r²SCAN+rVV10 single points in our DFT code, with a search for lower electronic states and Bader charges (95 atoms): 3,124 s on 8 vCPUs (AMD EPYC 9755).", "the phases, bands and saddle relaxed again in r²SCAN, in our DFT code, with steps from PET-MAD (95 atoms): 4,009 s on 8 vCPUs (AMD EPYC 9755).", "tighter r²SCAN relaxations of the phases in our DFT code (95 atoms): 335 s on 8 vCPUs (AMD EPYC 9755).", "r²SCAN single points in our DFT code, with a search for lower electronic states (95 atoms): 1,108 s on 8 vCPUs (AMD EPYC 9755).", "the phases, bands and saddle relaxed again in PBEsol, in our DFT code, with steps from PET-MAD (95 atoms): 2,345 s on 8 vCPUs (AMD EPYC 9755).", "tighter PBEsol relaxations of the phases in our DFT code (95 atoms): 280 s on 8 vCPUs (AMD EPYC 9755).", "PBEsol single points in our DFT code, with a search for lower electronic states (95 atoms): 605 s on 8 vCPUs (AMD EPYC 9755).", "the phases, bands and saddle relaxed again in LDA, in our DFT code, with steps from PET-MAD (95 atoms): 2,796 s on 8 vCPUs (AMD EPYC 9755).", "tighter LDA relaxations of the phases in our DFT code (95 atoms): 169 s on 8 vCPUs (AMD EPYC 9755).", "LDA single points in our DFT code, with a search for lower electronic states (95 atoms): 644 s on 8 vCPUs (AMD EPYC 9755).", "HSE06 single points in our DFT code, with a search for lower electronic states (95 atoms): 75 s on one H100."]}